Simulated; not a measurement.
{"formula": "GeSb2Te4", "space_group": "R3m", "property": "point defect", "of": {"defect": "interstitial Te"}, "method": {"name": "r²SCAN+rVV10 supercell at one k-point, searched from several starting structures in PBEsol, corrected for its size, and set against HSE06's band edges", "program": "VASP 6.6.1, with our DFT code for the band edges and the permittivity, and pydefect 0.10.1 for the correction", "known_error": "This sort of defect wasn't checked systematically, but donors' levels deeper than 0.1 eV were 0.4 eV from measured ones on average, and anion vacancies' 0.6 eV; formation energies were 0.5 eV off for Schottky and Frenkel pairs, nearly all in halides, and a like calculation of neutral oxygen vacancies was 0.8 eV off."}, "notes": ["The remaining notes are on the crystal's structure and ground state.", "Without spin–orbit coupling, a narrow gap in r²SCAN+rVV10 of a compound of Sb, Te, Hg or Tl can be too wide as well as too narrow.", "With spin–orbit coupling a gap in r²SCAN+rVV10 is usually too narrow, so it needn't be nearer the real one than the gap without."], "caution": "Some of these results are doubtful; see the notes after them.", "structure": {"cell": {"a": 4.243, "c": 41.948}, "sites": [["Ge", "3a", 0, 0, 0], ["Sb", "3a", 0, 0, 0.1452], ["Sb", "3a", 0, 0, 0.5739], ["Te", "3a", 0, 0, 0.2821], ["Te", "3a", 0, 0, 0.4379], ["Te", "3a", 0, 0, 0.7], ["Te", "3a", 0, 0, 0.8603]], "relaxed_in": "r²SCAN+rVV10", "starting_structure": "a calculated one from the Materials Project"}, "values": {"host_band_gap_eV": 0.4, "stable_charges": [0], "transition_levels": [], "formation_energy_with_fermi_level_at_valence_band_top_eV": {"+2": 2.66, "+1": 2.6, "0": 2.55, "-2": 4.2}, "formation_energy_with_fermi_level_in_mid_gap_eV": 2.55, "growth_for_these_energies": {"favours_the_defect": "most", "chemical_potentials_from_elements_at_0_K_eV": {"Te": -0.14}, "in_equilibrium_with": ["the phases into which the crystal would decompose, in its place", "elemental Ge", "solid GeSbTe₃ (structure by analogy)", "solid GeSb₆Te₁₀ (structure by analogy)"]}}, "ground_state": {"method": "r²SCAN+rVV10", "program": "our DFT code", "energy_above_hull_meV_per_atom": 15, "magnetic_order": "none"}, "notes_on_the_results": {"notes": ["Charges from +2 to −2 were calculated, in a supercell of 49 atoms whose images lie 11.2 Å apart. There, at one mean-value k-point, away from Γ, VASP relaxed 17 defect structures with PBEsol, and then, with r²SCAN+rVV10, the best at each charge that the defect held. A relaxation stops, often at its first step in the second functional, once it is predicted to gain under 4 meV more in the first or 8 meV in the second, and that gain is counted. One that runs out of steps may have up to 50 meV left. The size correction (after Kumagai and Oba) uses a static permittivity of 34 to 156 by axis, from our DFT code's perturbation theory with r²SCAN. That functional gives this crystal a direct gap of only 0.25 eV, so the permittivity is a rough one, from a coarse k-mesh that avoids the points of high symmetry.", "Aligned by the mean electrostatic potential, HSE06's valence-band top lies 0.05 eV below r²SCAN+rVV10's, and its conduction-band bottom 0.07 eV above r²SCAN+rVV10's, whose gap is 0.28 eV with the supercell's settings. Spin–orbit coupling is left out, and may narrow that gap by up to a few tenths of an eV. Unless it is said below, a deep level stays put while those edges move, so its depth changes by that edge's shift.", "The defect is neutral at every Fermi level, with no level in the gap. No positive state was found to be stable in the gap (though the crossing (+1/0) lies only 0.05 eV inside the valence band). No negative state was found to be stable in the gap (though the crossing (0/−2) lies only 0.42 eV inside the conduction band).", "At a charge of 0, it has 1 Ge at 2.63 Å and 3 Te at 2.69 to 3.17 Å, and one Te atom has moved 1.1 Å away from it.", "At a charge of +2 it or the atoms near it can rearrange, but the best such structure that was found misses being stable by 0.10 eV where it comes nearest: it has 1 Te at 2.65 Å and 2 Ge at 2.77 to 2.89 Å, and one Te atom has moved 1.4 Å away from it.", "These energies put the crystal 15 meV per atom above its competing phases of other formulas, which is within the functional's error, so it is taken as level with them, which narrows the chemical potentials' range or fixes them. From its element at 0 K, whatever else that would form, it costs 0.14 eV less.", "At a charge of +1 and −2, where it isn't stable, the last carriers may be the band's own, which only so small a cell holds near the defect. Only its likeliest places were calculated, so a lower one may have been missed. Only the nearest neighbours are listed, so longer bonds may be left out.", "The remaining notes are on the crystal's structure and ground state.", "Another structure of this formula, one from Alexandria in space group R-3m, lies 7 meV per atom below the crystal."]}, "run_times": {"this_property": ["Our DFT code, r²SCAN single point, 2 runs (7 atoms): 5 s (49 k-points) and 8 s (196 k-points) on 4 vCPUs (AMD EPYC 9R45).", "Our DFT code, r²SCAN single point with band energies, 4 runs (7 atoms): from 6 s (121 k-points, bands at 3 k-points) to 14 s (121 k-points, bands at 88 k-points) on 4 vCPUs, summing to 39 s.", "Our DFT code, HSE06 single point with band energies, 2 runs (7 atoms, 100 k-points, bands at 3 k-points): 74 to 80 s each on 16 vCPUs (AMD EPYC).", "Our DFT code, r²SCAN DFPT permittivity and Born charges with their ground state (7 atoms, 49 k-points): 4.8 min on 4 vCPUs (Intel Xeon 6975P-C).", "Our DFT code, r²SCAN DFPT Γ-point phonons with their ground state (7 atoms, 49 k-points): 14 min on 4 vCPUs (AMD EPYC 9R45).", "pydefect, finite-size charge corrections, 16 runs: 2 to 4 s each on 4 vCPUs, summing to 43 s.", "Its runs, timed or not, include those on the perfect crystal, and any on an element, but not those behind its hull of competing phases."]}}